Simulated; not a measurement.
{"title": "Diffusion of Ru through hexagonal NbN, by Nb vacancies", "series": ["Guests in hexagonal NbN, on the Nb site", "Ru in conducting nitrides, on a metal's site"], "method": "Plane-wave PAW DFT in our DFT code, in a neutral periodic cell of the ideal crystal, of fixed size, at 0 K, with no zero-point energy or spin–orbit coupling. The learned potential PET-OMat-S 1.0 proposed starting structures, and gives none of the values. r²SCAN relaxed them with quicker settings: a 2×2×2 k-mesh, a smearing of 0.2 eV, coarser grids, larger cores for a host's late metals, and plane waves that fade out around 390 eV. r²SCAN's energies are single points at those structures, on a 6×6×6 mesh (interpolated from a coarser one) with that cutoff at 510 eV and a search for lower electronic and magnetic states, and are extrapolated from a smearing of 0.1 eV to none. PBEsol, RPBE and optB86b-vdW gave single points on the coarse mesh, with spin only where r²SCAN has moments and with those structures stretched to each one's own lattice, and take r²SCAN's correction for the mesh. ", "search": "The potential found 13 forms and tried 78 paths between them. r²SCAN then made 12 relaxations, screened the saddles that could matter by single points, and made 6 climbing-image elastic bands, from bent starts. No saddle's vibrations were calculated. The search allows one vacancy, within 5.2 Å of the guest, and at most one host atom on a wrong site, so it leaves out clusters of vacancies. This is diffusion through the perfect lattice, while in a real film grain boundaries are often much faster.", "definitions": "The migration barrier is the highest saddle of the lowest path found on which the guest can travel without end, over the defect's lowest form. The pair has to travel as a whole, so the vacancy must also get round the guest, or leave it and come back. A binding energy is positive where the two attract. The activation energies are the highest saddle over the lone guest on its site, with and without the cost of making the vacancy, and hold at low temperature while few guests are paired. But where a vacancy costs less than the binding energy, most guests on these sites are paired in equilibrium, so the one with equilibrium vacancies counts from the pair, and equals the migration barrier. Clusters aren't allowed for. A guest that prefers another sort of site has to pay that difference too. A removed host atom goes to a reservoir at either of two limits. Each is where the host meets that pure element (body-centred cubic Nb; N₂ gas) or, if that comes first, where the other element's vacancies cost nothing. Each method has its own limits, which are named as in r²SCAN. These are outer bounds, which ignore antisites, the host's other compounds and any that the guest would form. A relaxation volume is by how much the defect would swell the crystal at a fixed shape (which the bulk modulus also assumes), and directions are on the conventional cell's three axes.", "known_errors": "Against measurements, the main method's activation energies with equilibrium vacancies, taken at a pure element's chemical potential or midway between the two and not at these records' narrower limits, were 51% off on average (2.25 eV, and at worst 101% too high, for Mo in MoSi₂) for 10 cases in TiC, ZrC, NbC, NiAl, MoSi₂, TiSi₂, CoSi₂ and TiN, and 9 were too high. That misses our mark for the values. The other functionals erred alike. The cell's size and the search's limits explain a part. The rest, which wasn't tested, is probably that real samples are off stoichiometry, and diffuse by clusters of defects or along boundaries. So diffusion in a real film may be many decades faster. The barrier wasn't checked apart from the other terms. In tests, a final mesh 1.6 times as dense moved 9 barriers by 0.01 eV on average (0.4% of their size, and 0.03 eV at most), and 21 vacancies' formation energies by 0.03 eV on average (1.4% of their size, and 0.13 eV at most). Cells of twice the size moved 14 barriers by 0.09 eV on average (3.0% of their size, and 0.39 eV at most), and 12 vacancies' formation energies by 0.07 eV on average (2.3% of their size, and 0.29 eV at most). VASP in our DFT code's place moved 7 barriers by 0.01 eV on average (0.3% of their size, and 0.02 eV at most), and 4 vacancies' formation energies by 0.01 eV on average (0.3% of their size, and 0.02 eV at most). The search can miss a lower path or form. Of 53 routes that a test searched again, twice as hard and with other potentials, 4 ended with a saddle or a resting form over 0.1 eV lower, and 2 with one that much higher, by up to 23% of the barrier. Binding energies are less sure in proportion. The denser mesh moved 7 of them by 0.03 eV on average (9% of their size, and 0.06 eV at most), and the larger cells moved 10 by 0.04 eV (10%, and 0.14 eV at most).", "host": {"name": "hexagonal NbN", "structure": "WC type", "space_group": "P-6m2 (187)", "r²SCAN lattice constants, Å": [2.953, 2.953, 2.876], "r²SCAN bulk modulus, GPa": 332, "supercell": "128 sites, at least 11.5 Å from their images", "formation energy, eV per atom": {"r²SCAN": -1.33, "PBEsol": -1.33, "RPBE": -0.95, "optB86b-vdW": -1.34}, "r²SCAN mean Bader charges, e": {"Nb": 1.59, "N": -1.59}, "r²SCAN chemical potentials, in eV from the pure elements'": {"Nb-rich": {"Nb": 0.0, "N": -2.66}, "N-rich": {"Nb": -2.66, "N": 0.0}}}, "values": {"migration barrier, eV": {"r²SCAN": 3.02, "PBEsol": 3.28, "RPBE": 3.03, "optB86b-vdW": 3.16}, "vacancy's formation energy, eV": {"against pure Nb": {"r²SCAN": 3.69, "PBEsol": 3.69, "RPBE": 3.07, "optB86b-vdW": 3.71}, "Nb-rich": {"r²SCAN": 3.69, "PBEsol": 3.69, "RPBE": 3.07, "optB86b-vdW": 3.71}, "N-rich": {"r²SCAN": 1.03, "PBEsol": 1.03, "RPBE": 1.17, "optB86b-vdW": 1.04}}, "activation energy with equilibrium vacancies, eV": {"Nb-rich": {"r²SCAN": 5.72, "PBEsol": 5.92, "RPBE": 5.04, "optB86b-vdW": 5.86}, "N-rich": {"r²SCAN": 3.06, "PBEsol": 3.28, "RPBE": 3.13, "optB86b-vdW": 3.19}}, "binding energy of the lowest pair, eV": {"r²SCAN": 0.99, "PBEsol": 1.05, "RPBE": 1.06, "optB86b-vdW": 1.01}, "activation energy at a fixed concentration of vacancies, eV": {"r²SCAN": 2.03, "PBEsol": 2.23, "RPBE": 1.97, "optB86b-vdW": 2.15}, "r²SCAN binding energy of a pair 5.11 Å apart, partly with the quicker settings, eV": 0.0, "the path's highest hop that moves the guest": {"in which": "the guest moves 3.02 Å", "its top over the lowest pair, eV": {"r²SCAN": 2.95, "PBEsol": 3.18, "RPBE": 2.93, "optB86b-vdW": 3.06}}, "directions": "That barrier is for travel within the (0 0 1) plane or any equivalent. A vacancy that goes further than 5.2 Å from the guest wasn't tried, and might open more directions at that barrier.", "migration barrier in all three dimensions (an upper bound), eV": {"r²SCAN": 4.04, "PBEsol": 4.02, "RPBE": 3.88, "optB86b-vdW": 3.94}, "agreement": "r²SCAN, PBEsol, RPBE and optB86b-vdW put the migration barrier from 3.02 to 3.28 eV, a spread of 9% of r²SCAN's value."}, "rates": {"about": "Each is log₁₀ of a rate in s⁻¹, as ν exp(−E/kT) with that functional's energy. ν is 3.9 THz, the frequency in a sine-shaped well of the limiting hop's r²SCAN height, length and mass. That leaves out the entropy and the number of equivalent hops, which can add two or more decades, and an error of 0.1 eV is 0.75 decades at 400 °C.", "one pair's passages over the highest saddle": {"100 °C": {"r²SCAN": -28.2, "PBEsol": -31.7, "RPBE": -28.3, "optB86b-vdW": -30.1}, "400 °C": {"r²SCAN": -10.0, "PBEsol": -11.9, "RPBE": -10.1, "optB86b-vdW": -11.1}, "800 °C": {"r²SCAN": -1.6, "PBEsol": -2.8, "RPBE": -1.6, "optB86b-vdW": -2.2}}}, "the lowest form, in r²SCAN": {"form": "The guest lies off the sites, 1.44 Å from the nearest. Empty sites: Nb (1.4 Å from the guest), Nb (1.4 Å from the guest).", "guest's nearest atoms' distances, Å": {"N": [1.94, 1.94, 1.94]}, "guest's Bader charge, e": 0.56, "guest's Bader volume, Å³": 17.7, "guest's moment, μB": 0.0, "relaxation volume, Å³": -3.6, "atoms around the guest (x y z from it, Å)": "N 0.00 1.94 0.00; N -1.68 -0.97 0.00; N 1.68 -0.97 0.00; Nb -1.44 2.54 -1.45; Nb -2.92 -0.02 -1.45; Nb -1.44 2.54 1.45; Nb -2.92 -0.02 1.45; Nb 1.45 2.54 -1.45; Nb 2.93 -0.02 -1.45; Nb 1.48 -2.52 -1.45; Nb 1.45 2.54 1.45; Nb -1.48 -2.52 -1.45; Nb 2.93 -0.02 1.45; Nb 1.48 -2.52 1.45; Nb -1.48 -2.52 1.45; N -2.95 1.70 0.00; N 2.95 1.70 0.00; N 0.00 -3.40 0.00; N 0.00 1.81 -2.95; N -1.57 -0.91 -2.95; N 1.57 -0.91 -2.95; N 0.00 1.81 2.95"}, "the highest saddle, in r²SCAN": {"on a hop in which": "an atom of Nb moves 2.82 Å", "that atom's nearest atoms' distances, Å": {"N": [1.93, 1.93]}, "guest's nearest atoms' distances, Å": {"N": [2.16, 2.16, 2.16, 2.16, 2.63, 2.63], "Nb": [2.66, 2.66]}, "guest's Bader charge, e": 0.43, "guest's Bader volume, Å³": 14.4, "guest's moment, μB": 0.0, "relaxation volume, Å³": -2.3, "atoms around the guest (x y z from it, Å)": "N 0.31 1.58 -1.44; N -1.21 -1.06 -1.44; N 0.31 1.58 1.45; N -1.21 -1.06 1.45; N 1.79 -1.03 -1.63; N 1.79 -1.03 1.63; Nb -1.16 2.40 0.00; Nb -2.66 -0.19 0.00; Nb 0.31 -0.18 -2.85; Nb 0.31 -0.18 2.85; Nb 1.80 2.32 0.00; Nb -1.11 -2.72 0.00; Nb 2.69 -1.55 0.00; N -2.66 1.53 -1.44; N -2.66 1.53 1.44"}, "path": {"about": "Energies here are r²SCAN's with the quicker settings, over form A, which is the lowest with the final ones. These hops can be repeated without end, and each round advances the guest by 2.56 Å along [2 1 0] on average.", "forms": {"A": {"energy, eV": 0.0, "form": "The guest lies off the sites, 1.44 Å from the nearest. Empty sites: Nb (1.4 Å from the guest), Nb (1.4 Å from the guest)."}, "B": {"energy, eV": 0.68, "form": "The guest is on a site of Nb, 0.2 Å from its centre. Empty site: Nb (3.0 Å from the guest)."}}, "hops": [{"from": "B", "to": "B", "in which": "an atom of Nb moves 2.82 Å", "top, eV": 2.98}, {"from": "B", "to": "B", "in which": "an atom of Nb moves 2.83 Å", "top, eV": 2.56}, {"from": "B", "to": "B", "in which": "the guest moves 3.02 Å", "top, eV": 2.95}]}, "run_times": ["r²SCAN relaxation of the perfect supercell, in our DFT code (128 atoms): 78 s on 16 vCPUs (AMD EPYC).", "r²SCAN single points at the full cutoff, on the fine mesh with a search for lower electronic states, and on the coarse mesh, in our DFT code, 7 runs (127 to 128 atoms): 542 to 3,077 s each on 16 vCPUs (AMD EPYC).", "single points in PBEsol, RPBE, optB86b-vdW, in our DFT code, 4 runs (127 to 128 atoms): 111 to 3,547 s each on 8 vCPUs (AMD EPYC).", "relaxations of a reference crystal or molecule in each functional, in our DFT code, 8 runs (1 to 2 atoms): 7 to 19 s each on 8 vCPUs (AMD EPYC).", "a search for forms and paths with the learned potential PET-OMat-S 1.0, which only proposes structures (127 atoms): 818 s on 8 vCPUs (AMD EPYC).", "a stretch of the search for the lowest path, which is many r²SCAN relaxations and elastic bands, in our DFT code, 8 runs (127 atoms): 138 to 4,535 s each on 16 vCPUs (AMD EPYC).", "single points in HSE06, in our DFT code (127 atoms): 143 s on one H200.", "a search for single sites' forms with the learned potential PET-OMat-S 1.0, which only proposes structures, 2 runs (127 to 128 atoms): 81 to 329 s each on 4 vCPUs (AMD EPYC, Intel Xeon).", "r²SCAN relaxations of one site, in our DFT code, 2 runs (127 to 128 atoms): 106 to 279 s each on 8 vCPUs (AMD EPYC)."]}